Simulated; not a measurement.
{"formula": "Ca2TiSiO6", "space_group": "Fm-3m", "property": "core-level binding energy in X-ray photoemission", "of": {"line": "Ti 2p3/2"}, "method": {"name": "HSE06 without the valence electrons' spin–orbit coupling, with a core electron taken out of one atom in a supercell of 80 atoms, and the valence electrons relaxed (ΔSCF)", "program": "dft", "known_error": "In our tests without moments, this calculation in HSE06 missed 25 measured lines of B to Ti by 0.45 eV on average, mostly on the low side."}, "notes": ["The hole leaves the supercell charged. The DFT code adds 0.48 eV for its periodic images, with the electrons' permittivity of 4.6 that it gives in r²SCAN.", "Counted from the valence band's top, an energy tells as much of that top as of the atom's charge, and a spectrum that is counted from the Fermi level would lie higher.", "The energies are the calculation's own, with no measured line to set their scale. In the supercell, the DFT code's search for a lower state of the electrons was off. Satellites, vibrations and surfaces are left out.", "The remaining notes are on the crystal's structure and ground state.", "The measured crystal that matches it was made under high pressure, and may be only metastable at normal pressure.", "The gap in r²SCAN is typically 20 to 30% too narrow, by our tests."], "structure": {"cell": {"a": 7.413}, "sites": [["Ca", "8c", 0.25, 0.25, 0.25], ["Ti", "4a", 0, 0, 0], ["Si", "4b", 0.5, 0.5, 0.5], ["O", "24e", 0.2605, 0, 0]], "relaxed_in": "r²SCAN", "starting_structure": "a measured one from the Crystallography Open Database"}, "values": {"binding_energy_from_the_valence_band_top_eV": 456.02, "counted_from": "the valence band's top"}, "ground_state": {"method": "r²SCAN", "program": "dft", "energy_above_hull_meV_per_atom": 82, "magnetic_order": "none"}, "notes_on_the_results": {"notes": ["The same calculation in plain r²SCAN gives 458.76 eV. Part of that difference is the core's own, and alike in all of the element's crystals."]}, "run_times": {"this_property": ["HSE06 single point (10 atoms, 4×4×4 k-mesh): 9 s on 16 vCPUs (AMD EPYC).", "r²SCAN DFPT permittivity and Born charges with their ground state (10 atoms, 6×6×6 k-mesh, further k-points of its own for the field's response): 12 s on 4 vCPUs (AMD EPYC).", "pydefect, image-charge correction: 2 s on 4 vCPUs (AMD EPYC).", "HSE06 ΔSCF core-level binding energy from a ground state and a spin-polarised core-hole run (80 atoms, 2×2×2 k-mesh): 18 min on 16 vCPUs (AMD EPYC).", "r²SCAN single point (10 atoms, 4×4×4 k-mesh): 4 s on 4 vCPUs (AMD EPYC).", "r²SCAN ΔSCF core-level binding energy from a ground state and a spin-polarised core-hole run (80 atoms, 2×2×2 k-mesh): 39 s on 16 vCPUs (AMD EPYC).", "Together these used 5.1 vCPU-hours."]}}